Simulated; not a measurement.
{"formula": "Pd5Cu4In", "space_group": "P4/mmm", "property": "Bader charges", "method": {"name": "r²SCAN, with Bader's analysis of the density", "program": "our DFT code", "known_error": "In our tests on over 100 crystals, our DFT code's and VASP's mean charges of an element differed by 0.01 e in the median, and by about 0.3 e at most, in perchlorates, where our DFT code's match a calculation with all the electrons."}, "notes": ["Sites are numbered by element in the order of the structure's list, and are given only where an element's atoms differ by 0.05 e or more.", "A Bader charge is not an oxidation state: in a salt it's usually smaller, and in an alloy it also counts how the atoms share the space.", "Our own script averages the atoms' charges, and gives any maximum of the density on a bond between two like atoms of a non-metal or metalloid to those atoms.", "Electrons between the atoms, as in an electride, count as an atom's unless the density has a maximum there."], "values": {"mean_charges_e": {"Pd": -0.33, "Cu": 0.24, "In": 0.71}, "charges_of_unlike_sites_e": {"Pd1": -0.26, "Pd2": -0.27, "Pd3": -0.43}, "mean_basin_volumes_Å3": {"Pd": 16.2, "Cu": 11.2, "In": 14.7}}, "structure": {"cell": {"a": 3.076, "c": 14.809}, "sites": [["Pd", "1a", 0, 0, 0], ["Pd", "2g", 0, 0, 0.1921], ["Pd", "2g", 0, 0, 0.3863], ["Cu", "2h", 0.5, 0.5, 0.0954], ["Cu", "2h", 0.5, 0.5, 0.2854], ["In", "1d", 0.5, 0.5, 0.5]], "relaxed_in": "r²SCAN", "starting_structure": "a calculated one from the Alexandria database"}, "ground_state": {"method": "r²SCAN", "program": "our DFT code", "energy_above_hull_meV_per_atom": 33, "magnetic_order": "none"}, "run_times": {"this_property": ["Our DFT code, r²SCAN single point with Bader charges (10 atoms, 676 k-points): 42 s on 4 vCPUs (AMD EPYC)."]}}